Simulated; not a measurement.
{"formula": "Gd(OH)3", "space_group": "P6_3/m", "property": "lattice thermal conductivity", "of": {"temperature_K": 300}, "method": {"name": "the phonons' Boltzmann equation with three-phonon, four-phonon and isotope scattering but none by spins, and wave-like tunnelling between branches, on forces from r²SCAN", "program": "The DFT code, phono3py 4.13 and FourPhonon 1.3, with our own scripts for the force constants", "known_error": "In our tests near 300 K, some in PBEsol, crystals that were too anharmonic for this method or had imaginary modes came out at 0.3 to 4 times the measured value."}, "notes": ["Wavevectors q are in the reciprocal axes of the conventional cell.", "The remaining notes are on the crystal's structure and ground state.", "The gap in r²SCAN is typically 20 to 30% too narrow, by our tests.", "r²SCAN can choose the wrong magnetic order, or give one to a crystal that really has none."], "caution": "Some of these results are doubtful; see the notes after them.", "structure": {"cell": {"a": 6.339, "c": 3.609}, "sites": [["Gd", "2c", "1/3", "2/3", 0.25], ["O", "6h", 0.3943, 0.311, 0.25], ["H", "6h", 0.276, 0.1399, 0.25]], "relaxed_in": "r²SCAN", "starting_structure": "a measured one from the Crystallography Open Database"}, "values": {"conductivity_W_per_m_K": null}, "ground_state": {"method": "r²SCAN", "program": "dft", "energy_above_hull_meV_per_atom": 0, "magnetic_order": "antiferromagnetic"}, "notes_on_the_results": {"notes": ["The conductivity isn't settled, since the calculation gives its phonons a mean width of 82.7% of their frequencies, counting none as over 100%, which is too wide for the method, whose limit is 8%. That width may be the method's error, since the crystal has stiff bonds, with phonons up to 3801 cm⁻¹, and where such bonds swing, as in a molecular ion, this method can overstate four-phonon scattering. Without four-phonon scattering, whose calculated rates are unsure once they are so high, the mean width would be 5.7%. The fitted force constants give no imaginary phonon.", "The solution itself came to 1.37 W/(m K), as a mean over directions. That and the figures below may be far off, and count as no values. In our tests, crystals that were too anharmonic mostly came out at 0.4 to 0.9 times their measured conductivities, but CuI at 4 times. The force constants were fitted to the forces in 46 randomly displaced supercells, with Born charges found by perturbation theory with PBEsol, on the crystal as relaxed in that.", "By direction, the solution came to 1.73 W/(m K) in the plane of a and b, and 0.65 along c.", "The forces are those of the antiferromagnetic state that was calculated, at 0 K. Its spins then have less symmetry than the crystal, so the fit averages the force constants over their domains, and misses the harmonic forces by 0.8%. Heat that the spins carry is left out, and so is their scattering of phonons. That scattering would lower the lattice's part, above all where the spins are disordered. In our test at 300 K, MnF₂, MnO and MnTe, and NiO and Fe₂O₃ with a U, came out at 0.7 to 1.4 times their measured conductivities, but Cr₂O₃ at 3.4 times.", "The heat capacity is 2.95 MJ/(m³ K). In displacements as large as classical thermal motion's, the cubic forces are 19% of the harmonic ones. The strongest bonds set that figure, which says little of a loosely held atom. Over all the modes, most of which carry little heat, the phonons' widths are on average 82.7% of their frequencies, and would be 5.7% without four-phonon scattering. Four-phonon collisions make 70% of the scattering of those that carry the heat.", "Half of the heat is carried by phonons below 44 cm⁻¹, and nine tenths below 157, in a spectrum that reaches 3801 and whose widest gap runs from 804 to 3784. Half is carried by free paths of over 8.6 nm, in modes that hold 0.14% of the heat capacity. Half is carried by phonons that are faster than 3.2 km/s, and half by those that live longer than 1.9 ps. These medians follow whichever modes still carry the heat, so more scattering can raise them. Those figures are of the mean over directions. In the worst one, half of the heat is carried by modes that hold 0.58% of the heat capacity, and the carriers' velocities have a median component that way of 2.8 km/s, and their lifetimes a median of 0.34 ps. In the best, those are 0.06%, 2.3 km/s and 4.0 ps.", "By frequency, in steps of 50 cm⁻¹ from zero, the shares of the heat are 55, 24, 10, 4, 1 and 3%, with 3% above 300. By branch, counted from the lowest at each wavevector, the first 6 carry 3, 25, 52, 3, 7 and 3%, and the other 36 together 8%.", "These are the 8 modes with the largest shares of the heat on this mesh of 539 wavevectors, each with its number of equivalent wavevectors, its frequency, speed and lifetime, and their joint share: branch 3 at q = (1/7, 0, 0), ×6, 38 cm⁻¹, 4.2 km/s, 6.5 ps, 27.7%; branch 2 at q = (1/7, 0, 0), ×6, 21 cm⁻¹, 2.3 km/s, 12 ps, 14.3%; branch 3 at q = (1/7, 1/7, 0), ×6, 61 cm⁻¹, 3.2 km/s, 3.3 ps, 6.2%; branch 3 at q = (0, 0, 1/11), ×2, 47 cm⁻¹, 5.4 km/s, 2.0 ps, 5.0%; branch 3 at q = (1/7, 0, 1/11), ×12, 56 cm⁻¹, 4.5 km/s, 0.49 ps, 4.1%; branch 3 at q = (2/7, 0, 0), ×6, 71 cm⁻¹, 3.3 km/s, 1.9 ps, 3.6%; branch 2 at q = (1/7, 1/7, 1/11), ×12, 44 cm⁻¹, 2.5 km/s, 1.6 ps, 3.5%; branch 5 at q = (1/7, 0, 3/11), ×12, 129 cm⁻¹, 3.6 km/s, 0.34 ps, 1.3%. The modes nearest Γ also stand for the longer waves that the mesh misses, so their shares, and those of the lowest frequencies, depend on the mesh. The four-phonon rates are sampled at random, so the lifetime and share of a mode that is scattered mostly that way can be far off.", "It would be 176% higher without four-phonon scattering, the same with one isotope of each element, and the same by relaxation times. The rise without four-phonon scattering is more than those collisions' share suggests, partly since it rests on modes with little other scattering, which are sampled coarsely. Tunnelling between modes gives 80% of it, or 1.1 W/(m K), which is left out of the shares of the heat above. Our own correction for the longest sound waves, which phono3py's mesh samples poorly, gives 4% of the conductivity. In grains of 100 nm, whose walls scatter every phonon, it is 1.33 W/(m K), or 97% as much. That includes 1.1 W/(m K) of tunnelling, which was calculated again with the walls' scattering added to the modes' widths. Of the heat in those grains, tunnelling aside, half is carried below 55 cm⁻¹ and nine tenths below 159, and the lowest three branches carry 76%. With tunnelling, the conductivity within such a grain is 1.68 W/(m K) along a, 1.68 along b and 0.64 along c. Tunnelling isn't calculated again for the mean values without four-phonon scattering and with one isotope of each element, but is held at 1.1 W/(m K).", "By the fitted force constants, the lowest optical mode at Γ is 113 cm⁻¹, moving the atoms mostly along c, with 97% of its kinetic energy on Gd; and the lowest mode of the waves that double the cell, at M, is 48 cm⁻¹, moving the atoms mostly perpendicular to c, with 77% of its kinetic energy on Gd and 22% on O. A mode can be low because its atoms are heavy, so these shares needn't show which atom is held most loosely.", "At 300 K its phonons are strongly damped. Heat then also shifts their frequencies, which is left out, and can change the value by a third or more. The widths and the four-phonon share may be too high, and the conductivity too low, since the crystal has stiff bonds, with phonons up to 3801 cm⁻¹, and where such bonds swing, as in a molecular ion, this method can overstate four-phonon scattering. Hydrogen's zero-point motion is large, and its effect on the force constants is left out. In our test, r²SCAN gave LiH 1.5 times its measured conductivity, and NaH 3 times a pressed pellet's.", "A separate calculation of its harmonic spectrum, by frozen waves, found no imaginary mode at its own wavevectors."]}, "run_times": {"this_property": ["Drawing of randomly displaced supercells: 3 s on 4 vCPUs (AMD EPYC).", "r²SCAN single point, 50 runs (spin-polarised): from 13 s (84 atoms, 4 k-points) to 90 s (140 atoms, 2×2×2 k-mesh) on 16 vCPUs (AMD EPYC), summing to 27 min.", "PBEsol single point (28 atoms, 4×4×4 k-mesh, spin-polarised): 12 s on 4 vCPUs (AMD EPYC).", "PBEsol single point (28 atoms, 180 k-points, spin-polarised): 9 s on 16 vCPUs (AMD EPYC).", "PBEsol relaxation (28 atoms, 4×4×4 k-mesh, spin-polarised, 9 steps): 13 s on 16 vCPUs (AMD EPYC).", "PBEsol single point with band energies, 2 runs (28 atoms, 180 k-points, spin-polarised): 12 s (bands at 4 k-points) and 14 s (bands at 74 k-points) on 16 vCPUs (AMD EPYC).", "PBEsol DFPT permittivity and Born charges with their ground state (28 atoms, 4×4×4 k-mesh, spin-polarised): 97 s on 16 vCPUs (AMD EPYC).", "phono3py and FourPhonon, phonon Boltzmann transport with three-phonon scattering and randomly sampled four-phonon processes, after a fit of force constants to given forces (14 atoms, 539 three-phonon q-points): 3.8 min on 16 vCPUs (AMD EPYC).", "Together these used 8.8 vCPU-hours."]}}